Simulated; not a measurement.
{"formula": "ThMgAsN", "space_group": "R-3m", "property": "Bader charges", "method": {"name": "r²SCAN, with Bader's analysis of the density", "program": "our DFT code", "known_error": "In our tests on over 100 crystals, our DFT code's and VASP's mean charges of an element differed by 0.01 e in the median, and by about 0.3 e at most, in perchlorates, where our DFT code's match a calculation with all the electrons."}, "notes": ["A Bader charge is not an oxidation state: in a salt it's usually smaller, and in an alloy it also counts how the atoms share the space.", "Our own script averages the atoms' charges, and gives any maximum of the density on a bond between two like atoms of a non-metal or metalloid to those atoms.", "The values leave out spin–orbit coupling.", "The remaining notes are on the crystal's structure and ground state.", "The gap in r²SCAN is typically 20 to 30% too narrow, by our tests."], "structure": {"cell": {"a": 4.171, "c": 32.358}, "sites": [["Th", "6c", 0, 0, 0.1227], ["Mg", "6c", 0, 0, 0.3035], ["As", "6c", 0, 0, 0.3889], ["N", "6c", 0, 0, 0.1943]], "relaxed_in": "r²SCAN", "starting_structure": "a calculated one from the Alexandria database"}, "values": {"mean_charges_e": {"Th": 2.36, "Mg": 1.6, "As": -2.19, "N": -1.76}, "mean_basin_volumes_Å3": {"Th": 20.7, "Mg": 6.4, "As": 37.9, "N": 16.3}}, "ground_state": {"method": "r²SCAN", "program": "our DFT code", "energy_above_hull_meV_per_atom": 0, "magnetic_order": "none"}, "run_times": {"this_property": ["Our DFT code, r²SCAN single point with Bader charges (8 atoms, 338 k-points): 17 s on 4 vCPUs (Intel Xeon)."]}}